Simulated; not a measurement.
{"formula": "SrCdP4O12", "space_group": "P2_1/c", "property": "refractive index and optical absorption", "method": {"name": "r²SCAN by independent particles, moved to HSE06's gap, without excitons, local fields, phonons or spin–orbit coupling", "program": "dft", "known_error": "In our tests on 54 crystals with direct gaps over 1.2 eV, it missed the refractive index measured below the gap by 3% on average, while Abbe numbers were about a quarter too high, and absorption near the edge was often only half the measured."}, "notes": ["The onsets share the error of HSE06's gap. In our tests on 19 crystals other than halides to which it gave over 6 eV, HSE06 missed the measured gap, mostly an edge of absorption, by 0.65 eV on average, and was usually too narrow.", "The remaining notes are on the crystal's structure and ground state.", "The gap in r²SCAN is typically 20 to 30% too narrow, by our tests."], "structure": {"cell": {"a": 7.095, "b": 9.073, "c": 16.327, "beta": 114.82}, "sites": [["Sr", "4e", 0.1504, 0.1065, 0.1341], ["Cd", "4e", 0.3459, 0.742, 0.8456], ["P", "4e", 0.0899, 0.099, 0.3201], ["P", "4e", 0.2752, 0.7444, 0.5447], ["P", "4e", 0.3051, 0.1577, 0.9384], ["P", "4e", 0.3099, 0.5106, 0.1758], ["O", "4e", 0.01, 0.7068, 0.2552], ["O", "4e", 0.0738, 0.503, 0.1613], ["O", "4e", 0.1425, 0.646, 0.5711], ["O", "4e", 0.1757, 0.0383, 0.8809], ["O", "4e", 0.1968, 0.1822, 0.4142], ["O", "4e", 0.2019, 0.7307, 0.9455], ["O", "4e", 0.2412, 0.5012, 0.8062], ["O", "4e", 0.2975, 0.5952, 0.0881], ["O", "4e", 0.3637, 0.1453, 0.6663], ["O", "4e", 0.381, 0.1453, 0.0388], ["O", "4e", 0.4372, 0.5939, 0.2598], ["O", "4e", 0.4941, 0.1828, 0.9101]], "relaxed_in": "r²SCAN", "starting_structure": "a calculated one from the Materials Project"}, "values": {"refractive_index_at_long_wavelengths": 1.61, "electronic_permittivity": 2.59, "refractive_index_at_589_nm": 1.62, "birefringence_at_long_wavelengths": 0.005, "birefringence_at_589_nm": 0.005, "abbe_number": 77, "onset_of_direct_absorption_at_1_per_μm_eV": 7.02, "onset_above_band_gap_eV": 0.41, "onset_of_direct_absorption_at_10_per_μm_eV": 7.87, "direct_absorption_at_589_nm_per_μm": 0, "efficiency_of_an_ideal_solar_cell_0.5_μm_thick_by_direct_absorption_percent": 0.0}, "ground_state": {"method": "r²SCAN", "program": "dft", "energy_above_hull_meV_per_atom": 0, "magnetic_order": "none"}, "notes_on_the_results": {"notes": ["Every transition is moved up by 1.20 eV, which makes the least direct gap 6.63 eV, as in HSE06. That is also its band gap, to within 0.02 eV.", "The transition across r²SCAN's least direct gap, at Γ, is weak: its Kane energy 2|p|²/m is 0.12 eV, as a mean over polarisations. That is summed over the 2 transitions within about 0.03 eV of the lowest. The first transition at that point whose mean Kane energy is 1 eV or more lies 1.24 eV higher.", "Direct absorption that is under 1 per μm, but can still matter in a thick piece, begins at the least direct gap of 6.63 eV.", "Some polarisation reaches 1 per μm at 6.96 eV, and at 7.41 eV all of them do, a spread of 0.44 eV. The first polarisation lies nearly perpendicular to the ab plane and the last along a, 81° apart.", "Up to 14 eV, the mean ε₂, smoothed by 0.1 eV, has a peak of 3.5 at 11.7 eV."]}, "run_times": {"this_property": ["HSE06 single point with band energies (72 atoms, 6 k-points, bands at 7 k-points): 2.4 min on 32 vCPUs (Intel Xeon).", "r²SCAN single point with independent-particle optics (72 atoms, 16 k-points, 471 bands, k·p interpolation between the k-points): 70 s on 16 vCPUs (AMD EPYC).", "r²SCAN single point with independent-particle optics (72 atoms, 16 k-points, 1 k-point for the optics, 151 empty bands): 49 s on 16 vCPUs (AMD EPYC).", "Together these used 1.8 vCPU-hours."]}}